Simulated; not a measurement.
{"formula": "Ag2GeTeS2", "space_group": "Imm2", "property": "point defect", "of": {"defect": "Sr on Ag's site"}, "method": {"name": "r²SCAN+rVV10 supercell at one k-point, searched from several starting structures in PBEsol, corrected for its size, and set against HSE06's band edges", "program": "VASP 6.6.1, with our DFT code for the band edges and the permittivity, and pydefect 0.10.1 for the correction"}, "notes": ["Charges from +1 to −1 were calculated, in a supercell of 48 atoms whose images lie 10.2 Å apart. There, at one mean-value k-point, away from Γ, VASP relaxed eleven defect structures with PBEsol, and then, with r²SCAN+rVV10, the best at each charge that the defect held. A relaxation stops, often at its first step in the second functional, once it is predicted to gain under 4 meV more in the first or 8 meV in the second, and that gain is counted. One that runs out of steps may have up to 50 meV left. The size correction (after Kumagai and Oba) uses a static permittivity of 9.9 to 12.3 by axis, from our DFT code's perturbation theory with r²SCAN. That functional gives this crystal a direct gap of only 0.42 eV, so the permittivity is a rough one, from a coarse k-mesh that avoids the points of high symmetry.", "Only the nearest neighbours are listed, so longer bonds may be left out.", "The remaining notes are on the crystal's structure and ground state.", "r²SCAN+rVV10 puts Cu's and Ag's filled d levels too high, so such a compound's gap is typically 0.6 to 1.1 eV too narrow, and can close."], "caution": "Some of these results are doubtful; see the notes after them.", "structure": {"cell": {"a": 4.113, "b": 11.938, "c": 6.065}, "sites": [["Ag", "4d", 0, 0.3204, 0], ["Ge", "2a", 0, 0, 0.0779], ["Te", "2b", 0, 0.5, 0.3006], ["S", "4d", 0, 0.1577, 0.2643]], "relaxed_in": "r²SCAN+rVV10", "starting_structure": "a calculated one, made by putting other elements into a structure from the Materials Project or the Crystallography Open Database and relaxing it with the learned potential PET-OMat"}, "values": {"stable_charges": null, "transition_levels": null, "formation_energy_with_fermi_level_at_valence_band_top_eV": null, "formation_energy_with_fermi_level_in_mid_gap_eV": null}, "ground_state": {"method": "r²SCAN+rVV10", "program": "our DFT code", "energy_above_hull_meV_per_atom": 37, "magnetic_order": "none"}, "notes_on_the_results": {"notes": ["The band edges are HSE06's, by our DFT code, 1.0 eV apart. Aligned by the mean electrostatic potential, HSE06's valence-band top lies 0.39 eV below r²SCAN+rVV10's, and its conduction-band bottom 0.20 eV above r²SCAN+rVV10's, whose gap is 0.39 eV with the supercell's settings. These values leave out spin–orbit coupling, which hardly changes the ground state's gap. Unless it is said below, a deep level stays put while those edges move, so its depth changes by that edge's shift.", "The defect's levels aren't settled, since at a charge of −1 the whole cell rearranged. Started from the same rearrangement, the perfect supercell gains nothing that matters in PBEsol, so the rearrangement is the defect's own, and reaches too far for this cell.", "The study goes on without counting those runs of the defect, so none of the numbers below is settled. That leaves no calculated state at a charge of −1, though one there may be stable. It may lie far lower, so any formation energy below may be far too high, and any charge beyond those that were calculated is a guess. As the Fermi level rises through the gap, the defect's charge goes from +1 to 0. (+1/0) is shallow: no deeper state of its electron was found, and a hydrogen-like model with a calculated band mass of 0.13 free-electron masses binds it by roughly 0.016 eV.", "At a charge of +1, it has 3 S at 2.81 to 2.85 Å and 2 Te at 3.35 to 3.75 Å, where Ag had 3 S at 2.52 Å and 1 Te at 2.81 Å, and lies 0.8 Å off the site.", "Formation energy, not settled: 1.10 eV with the Fermi level in mid-gap (0.60 eV at the valence-band top and 1.57 eV at the conduction-band bottom), under the conditions of growth that favour the defect most, with chemical potentials, counted from the elements at 0 K, of −4.72 eV for Sr and −0.11 eV for Ag, in equilibrium with solid Ag₂Te from the Materials Project, solid GeS₂ from the Materials Project, solid Ag₈GeTe₆ (structure by analogy) and solid Sr₂Ge₂S₅ (structure by analogy). These energies put the crystal 37 meV per atom above its competing phases of other formulas, so it is taken as level with them, which narrows the chemical potentials' range or fixes them.", "At a charge of −1 at least one starting structure didn't settle, or rearranged the whole cell, and is left out.", "These further numbers aren't settled. A state at a charge of −1 isn't counted, since the whole cell rearranged. If it is counted, then by r²SCAN+rVV10's own states, at +1, 0 and −1, the uncounted state at a charge of −1 misses being stable by 0.10 eV."], "on_the_method": {"known_error": "Twenty donors' levels were 0.15 eV from measured ones on average, but the seven deeper than 0.1 eV were 0.4 off and the worst 1.4; formation energies were 0.5 eV off for Schottky and Frenkel pairs, nearly all in halides, and a like calculation of neutral oxygen vacancies was 0.8 eV off."}}, "run_times": {"this_property": ["Our DFT code, r²SCAN single point, 2 runs (6 atoms): 9 s (64 k-points) and 15 s (240 k-points) on 4 vCPUs (AMD EPYC).", "Our DFT code, r²SCAN single point with band energies, 2 runs (6 atoms, 144 k-points): 9 s (bands at 4 k-points) and 29 s (bands at 162 k-points) on 4 vCPUs (AMD EPYC).", "Our DFT code, HSE06 single point with band energies (6 atoms, 135 k-points, bands at 1 k-point): 70 s on 16 vCPUs (AMD EPYC).", "Our DFT code, HSE06 single point (6 atoms, 135 k-points): 60 s on 16 vCPUs (AMD EPYC).", "Our DFT code, r²SCAN single point with band energies (6 atoms, 135 k-points, bands at 4 k-points): 11 s on 4 vCPUs (Intel Xeon 6975P-C).", "Our DFT code, r²SCAN DFPT permittivity and Born charges with their ground state (6 atoms, 48 k-points): 1.7 min on 4 vCPUs (AMD EPYC).", "Our DFT code, r²SCAN DFPT Γ-point phonons with their ground state (6 atoms, 48 k-points): 5.9 min on 4 vCPUs (AMD EPYC 9R45).", "pydefect, finite-size charge corrections, 17 runs: 2 to 4 s each on 4 vCPUs, summing to 46 s.", "Its runs, timed or not, include those on the perfect crystal, and any on an element, but not those behind its hull of competing phases."]}}